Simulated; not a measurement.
{"material": "amorphous Fe₅₅B₃₅Ta₁₀", "nominal_atomic_percent": {"B": 35.0, "Fe": 55.0, "Ta": 10.0}, "how_its_cells_were_made": "The learned potential PET-OMat-S 1.0 cooled 4 melts of about 100 atoms (starting temperature 3600 to 3800 K) at 98 to 100 K/ps, with its pressure corrected to DFT's, to 45% of their starting temperature, and then to 300 K in a few ps. VASP, in r²SCAN at one k-point, with collinear spin from a ferromagnetic start, then relaxed each glass's atoms and volume at 0 K. So fast a quench leaves more disorder than a real glass has, and the composition may really crystallise or unmix.", "cell": "Number 1 of 4. One cell's values scatter about the glass's.", "atoms_in_the_cell": {"B": 34, "Fe": 54, "Ta": 10}, "structure": {"method": "A learned potential's quench, relaxed in r²SCAN by VASP.", "cubic_cell_side_angstrom": 9.975, "positions_angstrom": {"B": [[8.83, 1.33, 5.35], [9.37, 4.76, 4.69], [2.0, 1.58, 4.87], [8.91, 4.04, 3.11], [9.43, 1.06, 8.71], [7.22, 3.6, 6.89], [0.54, 6.86, 1.64], [5.99, 0.82, 7.91], [7.43, 7.82, 4.02], [1.15, 7.54, 3.21], [6.38, 6.96, 8.5], [9.08, 9.73, 2.01], [3.94, 6.93, 1.48], [4.53, 8.65, 6.45], [5.12, 5.53, 4.04], [7.26, 7.05, 2.42], [5.96, 9.68, 6.61], [4.57, 4.49, 8.74], [2.31, 4.35, 2.06], [1.4, 1.91, 2.87], [9.3, 2.71, 9.5], [3.44, 0.23, 1.3], [6.58, 9.83, 0.49], [7.55, 8.21, 8.38], [1.99, 3.88, 0.16], [1.88, 8.16, 4.67], [5.97, 2.28, 4.17], [0.37, 6.34, 7.49], [1.93, 6.39, 4.64], [6.73, 5.65, 9.75], [2.06, 6.61, 8.52], [2.68, 0.81, 9.76], [7.85, 0.8, 1.32], [4.1, 3.78, 7.09]], "Fe": [[3.86, 4.6, 0.77], [1.97, 7.88, 6.87], [2.07, 2.89, 6.58], [9.36, 8.19, 7.41], [7.91, 1.34, 3.44], [8.46, 5.27, 6.53], [4.1, 2.31, 5.32], [7.92, 3.29, 4.93], [0.97, 4.95, 5.98], [4.86, 0.9, 9.7], [4.42, 3.66, 3.13], [5.54, 8.82, 8.49], [1.01, 8.87, 1.36], [9.1, 7.81, 2.61], [1.04, 9.71, 8.91], [3.57, 2.76, 9.06], [0.2, 2.7, 4.45], [6.75, 3.8, 2.91], [3.85, 7.36, 5.0], [0.52, 3.44, 1.68], [0.29, 4.64, 8.89], [6.95, 7.64, 0.47], [6.65, 1.6, 6.03], [7.61, 5.73, 3.94], [0.44, 7.38, 9.47], [2.28, 3.5, 3.95], [8.39, 6.37, 8.62], [3.28, 1.03, 3.26], [8.18, 2.86, 1.33], [2.56, 4.75, 8.24], [2.97, 9.73, 5.21], [4.14, 6.65, 7.37], [7.85, 4.01, 8.92], [3.29, 5.87, 3.05], [5.77, 5.68, 1.81], [2.04, 6.01, 0.64], [3.06, 8.48, 2.76], [7.95, 0.07, 7.43], [4.75, 6.42, 9.61], [5.0, 8.8, 1.3], [5.46, 7.43, 3.28], [5.95, 3.71, 0.33], [5.67, 2.79, 7.9], [6.13, 5.16, 7.71], [5.79, 4.2, 5.45], [7.39, 1.54, 9.37], [0.02, 1.18, 0.89], [7.17, 9.19, 2.45], [8.65, 9.24, 9.88], [1.3, 2.21, 8.98], [3.42, 4.97, 5.49], [8.09, 9.41, 5.11], [2.84, 2.29, 1.35], [0.68, 5.41, 3.15]], "Ta": [[8.6, 5.51, 1.23], [9.71, 7.23, 5.13], [5.63, 1.52, 1.95], [0.58, 9.93, 3.74], [9.33, 2.77, 7.12], [3.61, 0.65, 7.44], [5.41, 9.76, 4.39], [3.12, 8.48, 9.61], [6.64, 7.44, 6.19], [0.64, 0.32, 6.5]]}}, "density": {"method": "The volume that VASP's r²SCAN gave after the learned potential's quench.", "known_error": "Against 31 measured amorphous metals it was 3% high on average, and its root-mean-square error in a change was 9%.", "g_per_cm3": 8.69}}